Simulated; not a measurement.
{"formula": "LaCuOS", "space_group": "P4/nmm", "property": "relaxed structure and ground state", "method": {"name": "rVV10", "program": "VASP 6.6.1", "in_general": "The crystal is relaxed with density functional theory in VASP, a plane-wave PAW code, using rVV10, a nonlocal van der Waals functional, with spin. DFT starts from a learned potential's guess (PET-MAD or PET-OMat) where that lies near the starting structure, and from the starting structure too where the guess goes far. A few collinear magnetic orders are tried wherever a moment survives, and the relaxation keeps the starting symmetry unless such an order lowers it. All this is at 0 K, for perfectly ordered crystals, without zero-point energy, spin–orbit coupling or a Hubbard U. VASP gives the energies, forces and stresses, and our own optimiser moves the atoms and the cell, with the stress corrected for the finite cutoff."}, "structure": {"origin_choice": 2, "cell": {"a": 4.026, "c": 8.582}, "sites": [["La", "2c", 0.25, 0.25, 0.3515], ["Cu", "2a", 0.75, 0.25, 0], ["O", "2b", 0.75, 0.25, 0.5], ["S", "2c", 0.25, 0.25, 0.8378]], "relaxed_in": "rVV10", "starting_structure": "a measured one from the Crystallography Open Database", "before_relaxation": {"space_group": "P4/nmm", "origin_choice": 2, "cell": {"a": 3.996, "c": 8.517}, "sites": [["La", "2c", 0.25, 0.25, 0.3522], ["Cu", "2a", 0.75, 0.25, 0], ["O", "2b", 0.75, 0.25, 0.5], ["S", "2c", 0.25, 0.25, 0.839]]}}, "values": {"volume_Å3_per_atom": 17.39, "density_g_per_cm3": 5.98, "formation_energy_eV_per_atom": -2.149, "band_gap_eV": 1.68, "least_direct_gap_eV": 1.68, "magnetic_order": "none"}, "measured": ["Measured at an unlisted temperature: a = 3.996 Å and c = 8.517 Å (Ueda and Hosono, Thin Solid Films 411, 115, 2002; COD 1532334). The relaxed volume is 2.3% larger. In the measured cell, the relaxed fractional coordinates put every atom within 0.01 Å of its measured place."], "notes_on_the_results": {"notes": ["Relaxed LaCuOS: space group P4/nmm, 8 atoms in the primitive cell, 17.39 Å³ per atom, 5.98 g/cm³", "Neighbours: La has 4 O at 2.38 Å and 4 S at 3.28 Å. Cu has 4 S at 2.45 Å and 4 Cu at 2.85 Å [CuS₄ tetrahedron]. O has 4 La at 2.38 Å. S has 4 Cu at 2.45 Å and 4 La at 3.28 Å. The shortest La–Cu distance is 3.63 Å and La–La 3.82 Å.", "Formation energy: −2.149 eV per atom, from double hcp La (space group P6_3/mmc), fcc Cu (space group Fm-3m), O₂ molecules and orthorhombic S₈ (space group Fddd).", "Magnetism: no moments survive from a start with parallel spins.", "Band gap (rVV10): 1.68 eV, direct, at Γ."]}, "run_times": {"this_calculation": ["VASP, rVV10 single point, 2 runs (8 atoms): 62 s (75 k-points, spin-polarised, light settings) and 68 s (144 k-points) on 16 vCPUs.", "The learned potential PET-OMat, finite-difference Hessian to precondition DFT's relaxation (8 atoms): 10 s on 4 vCPUs (AMD EPYC).", "VASP, rVV10 relaxation (8 atoms, 75 k-points, 3 steps): 81 s on 16 vCPUs (Intel Xeon).", "VASP, rVV10 single point with band energies (8 atoms, 64 k-points, bands at 66 k-points): 92 s on 16 vCPUs (AMD EPYC).", "Together these used 81 vCPU-minutes."]}}